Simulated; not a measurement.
{"formula": "Ca2YMg9", "space_group": "R-3m", "property": "optical response and colour of a metal", "method": {"name": "r²SCAN", "program": "dft", "known_error": "In our tests on 21 metals, its reflectance near 633 nm missed the measured one by 4 percentage points in the median, but by 19 to 28 in copper, TiN and AuAl₂, and in an earlier test by 38 in VN."}, "notes": ["The spectrum is that of independent particles, without local fields or spin–orbit coupling. The free electrons' damping isn't calculated, but taken as 0.1 eV. The transitions between bands are smeared by 0.1 eV, and their lifetimes, which would smooth peaks and dips, are left out.", "A reflectance is a flat surface's at normal incidence, and the colour is that of its mirror reflection in daylight. They and ε are means over polarisations. The film is free-standing and has that mean ε, and the sunlight is AM1.5G. The sphere is far smaller than the wavelength, and a value for a range is a mean over photon energy. The dip is the lowest clear local minimum from 390 to 750 nm, and its place is only rough.", "The lowest plasmon is taken as the first energy at which ε₁ rises through zero with an ε₂ under 2, or under 5 if that zero is sharp. The strongest peak of energy loss can lie far higher. Over 8 eV ε₁ often grazes zero, so the plasmon can be many eV wide, and another zero could have counted. Its energy hasn't been tested against measurement."], "structure": {"cell": {"a": 6.109, "c": 29.507}, "sites": [["Ca", "6c", 0, 0, 0.1415], ["Y", "3a", 0, 0, 0], ["Mg", "3b", 0, 0, 0.5], ["Mg", "6c", 0, 0, 0.3336], ["Mg", "18h", 0.1654, 0.8346, 0.2511]], "relaxed_in": "r²SCAN", "starting_structure": "a calculated one from the Alexandria database"}, "values": {"unscreened_plasma_energy_of_free_electrons_eV": 4.21, "least_unscreened_plasma_energy_over_polarisations_eV": 4.16, "polarisation_of_plasmon_and_onset": "none, as they are those of the mean ε", "lowest_plasmon_eV": 10.39, "interband_onset_eV": null, "reflectance_percent": {"450 nm": 68, "550 nm": 66, "633 nm": 64, "650 nm": 65}, "permittivity_at_633_nm": {"ε1": -9.3, "ε2": 14}, "dip_in_reflectance": {"wavelength_nm": 620, "reflectance_percent": 64}, "interband_ε2": {"0.5 eV": 72, "0.75 eV": 71, "1 eV": 45, "1.25 eV": 24, "1.5 eV": 13, "2 eV": 14, "3 eV": 6.8, "5 eV": 2.1}, "plasmonic_quality_−ε1/ε2_at_633_nm": 0.66, "colour_CIELAB": {"L*": 85, "a*": -1, "b*": -2, "C*": 2}, "sunlight_absorbed_by_an_opaque_piece_percent": 27, "daylight_through_a_10_nm_film_percent": 28, "width_of_hyperbolic_range_eV": 0.0, "absorption_of_a_small_sphere_in_water_um2_per_um3": {"400 to 700 nm": 20, "700 to 1350 nm": 4.1}, "mean_interband_ε2_from_800_to_2500_nm": 45}, "ground_state": {"method": "r²SCAN", "program": "dft", "energy_above_hull_meV_per_atom": 35, "magnetic_order": "none"}, "notes_on_the_results": {"notes": ["The free electrons' plasma energy is 4.21 eV (4.2 across c and 4.3 along c). With the transitions between bands, the lowest plasmon lies at 10.39 eV, where the mean ε₁ rises through zero and ε₂, with the free electrons' part, is 0.10.", "The mean ε₂ of the transitions between bands is already over 1 at 0.3 eV, the lowest energy that is looked at, so no onset is given. A clear window, in which it stays under 1 just above the plasmon, is looked for only where the plasmon lies under 5 eV.", "At 633 nm, depending on the polarisation, it reflects 66% across c and 61% along c, a contrast of 5 points.", "The absorption of a small sphere of it in water has no strong, clear peak between 0.5 and 5 eV, but rises to 254 μm² per μm³ by 5 eV. The sphere's plasmon needs ε₁ near −3.5 and a small ε₂."]}, "run_times": {"this_property": ["r²SCAN single point with independent-particle optics (12 atoms, 196 k-points, 166 bands, k·p interpolation between the k-points): 2.2 min on 4 vCPUs (AMD EPYC)."]}}